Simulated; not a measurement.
{"formula": "Zn2SnO4", "space_group": "Cmmm", "property": "quasiparticle band gap", "method": {"name": "G₀W₀ from r²SCAN with the DFT code's correction for the incomplete basis and the self-energy's off-diagonal terms, without phonons or spin–orbit coupling, but for the values that name the coupling", "program": "The DFT code, with the basis correction and the off-diagonal terms from", "known_error": "In our tests on 8 compounds of Zn, G₀W₀ from r²SCAN with the basis correction and the self-energy's diagonal alone missed 4 measured band gaps by 0.3 eV on average (by 11% in the median) and by 0.6 at worst, and was too wide in 3 and too narrow in 1. It lay from 0.13 eV below to 1.20 eV above the 4 measured optical gaps, which excitons can lower, and differed from them by 18% in the median. Spin–orbit coupling was included in those tests. This record also has the off-diagonal terms, which usually narrow the gaps of Zn's oxides. With them and with spin–orbit coupling, in 3 compounds of Zn, G₀W₀ from r²SCAN missed 3 measured band gaps by 0.2 eV on average (by 9% in the median) and by 0.3 at worst, and was too wide in 2 and too narrow in 1."}, "notes": ["For the gap with spin–orbit coupling, each band edge is moved as the coupling moves it in r²SCAN.", "Excitons absorb light below this gap: by some tens of meV in a covalent semiconductor, by up to several tenths of an eV in an oxide, and by 1 to 4 eV where molecular ions or separate groups, such as NO₂⁻ or VO₄³⁻, hold them.", "Coordinates of k are in the reciprocal axes of the conventional cell."], "caution": "The crystal's structure or ground state is in some doubt; see the notes after the results.", "values": {"band_gap_eV": 2.85, "gap_type": "indirect", "valence_top_at": "zone-boundary point k = (0, 0, 0.5)", "conduction_bottom_at": "Γ", "least_direct_gap_eV": 2.96, "least_direct_gap_at": "Γ", "numerical_error_eV": 0.25, "quasiparticle_weight_at_valence_top": 0.75, "quasiparticle_weight_at_conduction_bottom": 0.83, "gap_between_the_same_states_in_r²SCAN_eV": 1.33, "gap_between_the_same_states_with_bare_exchange_eV": 10.8, "band_gap_with_spin_orbit_eV": 2.85, "least_direct_gap_with_spin_orbit_eV": 2.96}, "structure": {"cell": {"a": 5.701, "b": 8.912, "c": 3.222}, "sites": [["Zn", "4i", 0, 0.163, 0], ["Sn", "2c", 0.5, 0, 0.5], ["O", "4g", 0.2533, 0, 0], ["O", "4j", 0, 0.2759, 0.5]], "relaxed_in": "r²SCAN", "starting_structure": "a guess, made by putting other elements into another crystal's structure, and relaxing or resizing it with learned potentials"}, "ground_state": {"method": "r²SCAN", "program": "dft", "energy_above_hull_meV_per_atom": 51, "band_gap_eV": 1.33, "band_gap_with_spin_orbit_eV": 1.33, "magnetic_order": "none"}, "notes_on_the_results": {"notes": ["On 216 k-points, with the screening and the empty bands cut off at 100 eV, G₀W₀'s gap is an unconverged 2.38 eV between the two states that form the edges with the basis correction, but before the bands mix. Extrapolating the mesh, from 96 and 216 points, changes that by +0.01 eV. The DFT code's own correction for the incomplete basis, taken from two further runs on that finer mesh, one without it and one with it and with the program's own choice of bands and screening cutoff, changes it by +0.47 eV. The self-energy's off-diagonal terms, which let the bands mix, are from one more run on that mesh, and change the gap by −0.02 eV. The numerical error is about ±0.25 eV, mostly from the basis. The basis's share of that error isn't measured for this crystal, but is taken as 40% of the correction, and at least 0.25 eV. That of the mixing isn't estimated, and is left out.", "G₀W₀ more than doubles r²SCAN's gap, so it depends more than usual on that start. In our tests on 14 such crystals (with an extrapolated basis), a start from HSE06 gave 0.1 to 1.3 eV more, with a median of 0.45.", "Where r²SCAN mixes Zn's filled 3d levels into the valence top, the off-diagonal terms can undo part of that and raise the top, though no second code has checked by how much.", "The weights Z, the gaps between the same states and any remark on the bands' order are for the states before they mix.", "The compact d levels of Zn converge very slowly with the basis in GW, so where they form a band edge, the gap rests on the DFT code's correction for that basis, and may be off by a few tenths of an eV. Its accuracy isn't established for Zn, where the error may be larger.", "Spin–orbit coupling changes r²SCAN's gap by under 0.02 eV.", "The quasiparticle equation is linearised, but for the off-diagonal terms' effect, which is the difference between its roots with and without them. The weights Z are from the runs without the basis correction.", "The DFT code gives the quasiparticle levels and their correction for the basis, and our own scripts extrapolate them in k-points and interpolate them onto a denser mesh of k-points.", "The remaining notes are on the crystal's structure and ground state.", "Another structure of this formula, one from the Materials Project in space group Imma, lies 32 meV per atom below the crystal."]}, "run_times": {"this_property": ["G₀W₀@r²SCAN quasiparticle energies with their ground state (7 atoms, 96 k-points, 217 bands, 100 eV screening cutoff): 26 s on 4 vCPUs (AMD EPYC).", "G₀W₀@r²SCAN quasiparticle energies with their ground state (7 atoms, 216 k-points, 217 bands, 100 eV screening cutoff): 15 s on 16 vCPUs (AMD EPYC).", "r²SCAN single point with band energies (7 atoms, 120 k-points, bands at 58 k-points): 8 s on 4 vCPUs (AMD EPYC).", "G₀W₀@r²SCAN quasiparticle energies without the basis correction, with their ground state (7 atoms, 216 k-points, 217 bands, 100 eV screening cutoff): 2.9 min on 4 vCPUs (Intel Xeon).", "G₀W₀@r²SCAN quasiparticle energies with the basis correction, with their ground state (7 atoms, 216 k-points, 152 bands, 100 eV screening cutoff): 3.2 min on 4 vCPUs (Intel Xeon).", "G₀W₀@r²SCAN quasiparticle energies with the basis correction and off-diagonal terms, with their ground state (7 atoms, 216 k-points, 152 bands, 100 eV screening cutoff): 1.9 min on 4 vCPUs (Intel Xeon).", "r²SCAN+SOC single point with band energies (7 atoms, 120 k-points, with a search for the band edges over many further k-points): 7 s on 16 vCPUs (AMD EPYC).", "Together these used 41 vCPU-minutes."]}}